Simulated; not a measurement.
{"formula": "Mn3Ir5", "space_group": "Cmmm", "property": "relaxed structure and formation energy", "method": {"name": "r²SCAN", "program": "dft", "known_error": "On magnetic metals in our tests, it missed measured formation enthalpies by 0.08 eV per atom and volumes by 2% on average. Its competing phases and elements may have used one too. Put on one zero, their energies agreed within 0.13 meV per atom in nine of ten, but about one magnetic run in fifty ended in another state."}, "notes": ["A learned potential took the relaxation's first steps, and DFT finished it. No distortion of lower symmetry was looked for, except any that an order of spins or orbitals brings, so the crystal may be unstable against one.", "The values with spin–orbit coupling rest on a further run, with no atom moved and the spins started along c. All the others leave it out.", "The hull is built from a list of measured and predicted phases of these elements, in the same method. Most of those were relaxed by a learned potential and then loosely by DFT, which in a few left the potential's cell as it was.", "In our tests the cohesive energies of 22 transition metals missed by 0.4 eV per atom on average, and a compound carries its elements' errors in proportion.", "The states at the Fermi level are averaged over about 0.1 eV.", "A label such as Mn1 counts that element's sites, in the structure's order.", "The formation energy is relative to antiferromagnetic δ-Mn (lower in r²SCAN than its usual form) and fcc Ir.", "Our list of phases has no other structure of this formula, so none was compared.", "r²SCAN can give a metal moments that are too large, or that the real one lacks, and can choose the wrong order.", "r²SCAN's large moments on Mn made several metals' volumes over 5% too large in our tests."], "structure": {"cell": {"a": 7.438, "b": 7.696, "c": 3.849}, "sites": [["Mn", "2a", 0, 0, 0], ["Mn", "4j", 0, 0.2565, 0.5], ["Ir", "2b", 0.5, 0, 0], ["Ir", "4e", 0.25, 0.25, 0], ["Ir", "4h", 0.2467, 0, 0.5]], "relaxed_in": "r²SCAN", "before_relaxation": {"source": "a calculated one from the Alexandria database", "space_group": "Cmmm", "cell": {"a": 7.473, "b": 7.696, "c": 3.827}, "sites": [["Mn", "2a", 0, 0, 0], ["Mn", "4j", 0, 0.2532, 0.5], ["Ir", "2b", 0.5, 0, 0], ["Ir", "4e", 0.25, 0.25, 0], ["Ir", "4h", 0.2433, 0, 0.5]]}}, "values": {"formation_energy_eV_per_atom": -0.326, "energy_above_hull_meV_per_atom": 37, "cohesive_energy_eV_per_atom": 5.99, "band_gap_eV": 0.0, "states_at_fermi_level_per_eV_per_atom": 0.77, "unenhanced_sommerfeld_coefficient_mJ_per_K2_per_mol_of_atoms": 1.83, "density_g_per_cm3": 16.97, "volume_Å3_per_atom": 13.77, "magnetic_order": "ferrimagnetic", "kind_of_order_is_decided_in_this_method": true, "net_moment_μB_per_formula_unit": 2.05, "formation_energy_with_spin_orbit_eV_per_atom": -0.333, "band_gap_with_spin_orbit_eV": 0.0, "states_at_fermi_level_with_spin_orbit_per_eV_per_atom": 0.77, "dimensions_of_bonding": 3, "is_polar": false, "nearest_neighbours_Å": {"Mn–Ir": 2.66, "Ir–Ir": 2.68}, "neighbours": {"Mn1": "8 Ir (4 at 2.66 and 4 at 2.68 Å) and 4 Mn at 2.76 Å [cuboctahedron]", "Mn2": "10 Ir (2 at 2.66, 4 at 2.68 and 4 at 2.69 Å) and 2 Mn at 2.76 Å [cuboctahedron]", "Ir1": "8 Ir (4 at 2.68 and 4 at 2.69 Å) and 4 Mn at 2.69 Å [cuboctahedron]", "Ir2": "6 Mn at 2.68 Å and 6 Ir (2 at 2.68 and 4 at 2.72 Å) [cuboctahedron]", "Ir3": "6 Mn (4 at 2.66 and 2 at 2.69 Å) and 6 Ir (2 at 2.69 and 4 at 2.72 Å) [cuboctahedron]"}, "lowest_mixture_of_other_formulas": [{"formula": "MnIr", "space_group": "P4/mmm", "share_of_atoms": 0.667, "formation_energy_eV_per_atom": -0.471, "structure_is_by_analogy": true}, {"formula": "MnIr7", "space_group": "Fm-3m", "share_of_atoms": 0.333, "formation_energy_eV_per_atom": -0.144, "structure_is_from": "Alexandria"}], "energy_above_that_mixture_meV_per_atom": 37}, "notes_on_the_results": {"notes": ["The relaxed crystal is itself among the listed phases, one from Alexandria."]}, "run_times": {"relaxation_and_ground_state": ["The learned potential PET-OMat, first guess at the structure, which DFT may not use (8 atoms): 8 s on 4 vCPUs (Intel Xeon).", "r²SCAN single point, 11 runs (spin-polarised): from 7 s (8 atoms, 72 k-points) to 60 s (16 atoms, 192 k-points, light settings) on 4 vCPUs, summing to 5.1 min.", "r²SCAN single point, 2 runs (spin-polarised, light settings): 3 s (8 atoms, 384 k-points) and 3 s (16 atoms, 216 k-points) on one H100 GPU.", "r²SCAN single point, 5 runs (16 atoms, spin-polarised, light settings): from 9 s (224 k-points) to 31 s (192 k-points) on 16 vCPUs, summing to 79 s.", "r²SCAN relaxation, 2 runs (8 atoms, 350 k-points, spin-polarised): 21 s (5 steps) and 22 s (7 steps) on 4 vCPUs (AMD EPYC 9R45).", "r²SCAN relaxation, 3 runs (spin-polarised): from 14 s to 25 s (both of those: 8 atoms, 800 k-points, 4 steps) on 16 vCPUs, summing to 56 s.", "r²SCAN single point with band energies (8 atoms, 800 k-points, bands at 283 k-points, spin-polarised): 17 s on 16 vCPUs (AMD EPYC).", "r²SCAN single point with density of states (8 atoms, 216 k-points, 1,728-point k-mesh for the density of states, spin-polarised): 15 s on 4 vCPUs (AMD EPYC 9R45).", "r²SCAN+SOC single point with density of states (8 atoms, 216 k-points, 1,728-point k-mesh for the density of states): 95 s on 16 vCPUs (AMD EPYC).", "Together these used 91 vCPU-minutes and 6 s of an H100."]}}